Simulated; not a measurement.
{"step": "CoH(PF3)4* → CoH(PF3)3* + PF3*", "covered_by": "N(CH3)2*, 4 in the cell, or 2.7 a nm²", "face": "CoSi₂(111)", "about": "Part of a network of reactions for the thermal atomic layer deposition of CoSi2 on itself. The slab was cut from the crystal at rev-vdW-DF2's lattice (a = 5.349 Å), and is 10.7 Å thick, with its lowest 50% of atoms held and Si outermost. In rev-vdW-DF2 it had the lowest surface energy of 18 endings of 9 low-index faces that aren't polar, each in its smallest cell, at chemical potentials midway between those of the film's equilibria with its two neighbouring solids. In rev-vdW-DF2's tests of this slab with Cl, CO and an adatom, a finer k-mesh than the energies' moved an energy of adsorption by up to 0.02 eV (1.6%), a wider cell (where the site was the same) by 0.01 eV (1.2%), and more held layers by 0.09 eV (7.5%), where the percentages are of those energies' mean size.", "method": "Plane-wave PAW DFT in our DFT code. rev-vdW-DF2 made the structures and vibrations, from starts that learned potentials proposed, and r²SCAN+rVV10, optB88-vdW and RPBE are single points on those structures. optB88-vdW is close kin to rev-vdW-DF2, so their agreement shows little. RPBE has no dispersion, so it binds large fragments too weakly, to the slab and to each other. A star marks what is adsorbed. Energies are electronic, with no zero-point energy unless they say so. PET-MAD ran with D3 dispersion. The slab is Co48Si96, with its lowest 72 atoms held, in a cell of 1.49 nm² by 32.5 Å, with a dipole correction. Its k-mesh is 2×2 shifted for structures and 3×3 shifted for energies, which are extrapolated from a Gaussian smearing of 0.2 eV. Each energy had a search for lower electronic states. rev-vdW-DF2's also tested for a magnet, and the other methods have spin only where it found one. In a bond or a structure the slab's atoms are marked (s) and the layer's (l), and z is from the slab's highest atom under the layer alone. Atoms count as bonded within 1.22 times the sum of their covalent radii plus 0.1 Å, and hollows of different stacking aren't told apart. Wavenumbers are with the slab held still, so by the reduced mass the stretch of a bond to one of its atoms is too low, by up to about half where that atom is much the lighter. The layer is held still too, so the stretch of a heavy atom's bond to one of its light atoms can be several times too low. The layer's copies are spectators, and whatever the equation names is added to them. Every structure has that same count, which stay whole on the slab but are arranged anew, and its energy is taken against the layer alone, as its own search arranged it, which needn't be the lowest way. What is added can squeeze the spectators into the rest of a small cell, which can cost more than on a wide face at this coverage. Only a metal atom that is added, bare or in a complex, may bond to spectators, and not if one of its ligands is their like. Any other bond to one counts as another species, and so as another step. Whether such a layer would form, or last at a process's temperature, isn't tested here. Each reactant and product is at its lowest found, in a cell of its own with the whole layer. But CoH(PF3)4* was sought by landing the free molecule, so a lower form may lie behind a barrier. A path may pass through such a form, and the values still count from the given one.", "the_layer_alone_in_rev-vdW-DF2": {"copies_by_their_bonds": {"N to 1 Co and 1 Si": 4}}, "search": "The learned potential PET-MAD began 18 scans and 40 guesses with the bonds half made, tried tops in 64 further arrangements of the spectators, and refined the lowest. DFT tried 3 of its lowest paths, and a lower one may exist. Moves between sites, of the spectators too, are taken to be faster than the step.", "known_errors": ["Against 15 barriers of small molecules on Ru, Rh, Ir and NiAl, derived from measurements (three are those of functionals that match molecular beams, one of them RPBE), the mean absolute error was 0.41 eV (46% of the mean size) in rev-vdW-DF2, 0.50 (55%) in r²SCAN+rVV10, 0.35 (39%) in optB88-vdW and 0.16 (18%) in RPBE. On average rev-vdW-DF2 put the 7 from the gas 0.56 eV (77%) too low, the 5 splittings on the surface 0.29 eV (31%) too low and the 3 recombinations 0.28 eV (22%) too high. In rev-vdW-DF2, 29 differences between them of over 0.2 eV (0.87 on average) were 58% off, and 86% had the right sign. So rev-vdW-DF2 missed our pass mark (0.2 eV and 25%, with differences under 50% off and 85% right in sign). RPBE met it. Trends between faces are barely tested. No measured case had a halogen, a precursor or a large ligand, or was on Mo or a silicide.", "In all 26 whole reactions that were checked against tabulated enthalpies (of metal halides, carbonyls and RuO₄), all four methods put the way from the gaseous precursor to the film too far uphill, by a mean 1.6 to 1.9 eV a molecule (47% to 57% of the mean size). Their spread doesn't show this error, and how it's shared among the steps is unknown.", "That check is of clean faces. Among spectators only two values were checked, water's binding among O on Ru and CO's barrier to burning among O on Rh (with 0.44 of a layer, against the measured 0.5), and the mean absolute error was 0.18 eV (20% of the mean size) in rev-vdW-DF2, 0.33 (37%) in r²SCAN+rVV10, 0.18 (21%) in optB88-vdW and 0.27 (30%) in RPBE. These are too few for a pass.", "A lower arrangement may exist. A fragment that is no step's reactant has seldom had such a start.", "Of 161 random states and tops on covered faces, a search twice as long from another seed found one lower by over 0.1 eV for 29 (18%), by 1.12 eV at most, and only a higher one for 25. It found one for 1 of the 2 that had none.", "In 14 random cases with no spin in the narrower cells, VASP's r²SCAN+rVV10 gave the saddles' heights over their two ends within 0.008 eV of this program's on average (1.0% of their mean size), and 0.04 eV at worst."], "outcome": "The top is a saddle that was converged on DFT's forces, with a negative curvature along its mode. DFT relaxations from its two sides gave the structures before and after it. Those could stop at 0.05 eV/Å, so either may be a shelf and no true minimum.", "top_above_the_reactants_eV": {"covered": {"rev-vdW-DF2": 1.35, "r²SCAN+rVV10": 1.7, "optB88-vdW": 1.23, "RPBE": 1.81, "range": "0.58 eV, 38% of their mean size (0.47 eV without RPBE)"}, "clean": {"rev-vdW-DF2": 1.64, "r²SCAN+rVV10": 1.9, "optB88-vdW": 1.55, "RPBE": 1.81}}, "top_above_the_free_molecule_eV": {"covered": {"rev-vdW-DF2": 0.54, "r²SCAN+rVV10": 0.77, "optB88-vdW": 0.07, "RPBE": 2.43, "range": "2.36 eV, 248% of their mean size (0.70 eV without RPBE)", "signs": "agree"}, "clean": {"rev-vdW-DF2": 1.09, "r²SCAN+rVV10": 1.29, "optB88-vdW": 0.8, "RPBE": 2.07}}, "rise_of_the_top_from_the_clean_face_eV": {"rev-vdW-DF2": -0.55, "r²SCAN+rVV10": -0.52, "optB88-vdW": -0.73, "RPBE": 0.36, "range": "1.09 eV, 202% of their mean size (0.21 eV without RPBE)", "signs": "differ, but only by RPBE's"}, "rates": {"about": "By transition-state theory, at kT/h over the highest in free energy of the top and the two sides, with no tunnelling, diffusion or count of equivalent paths. Where two fragments meet, a constant is per site, and is to be multiplied by both coverages. The adsorbate's atoms vibrate harmonically on a rigid slab, with imaginary modes and those under 50 cm⁻¹ raised to that, which understates the entropy of what is loosely bound. They leave out the layer's own vibrations and the entropy of its arrangements. The products apart have no energy here, so no rise to them is counted.", "°C": [200, 300, 400], "forward": {"rev-vdW-DF2_zero_point_change_to_the_top_eV": -0.12, "rev-vdW-DF2_prefactor_over_the_top_at_300_°C_per_s": "1.2e+13", "log10_rate_constant_per_s": {"rev-vdW-DF2": [-0.2, 2.2, 3.9], "r²SCAN+rVV10": [-3.9, -0.9, 1.3], "optB88-vdW": [1.2, 3.3, 4.8], "RPBE": [-5.1, -1.8, 0.5], "range": [6.3, 5.1, 4.3], "range_without_RPBE": [5.1, 4.2, 3.5]}}, "from_the_gas": {"about": "Of an ideal gas that is trapped at every collision, and then either leaves or takes this step, on 15 sites a nm². It assumes a free way to where the path begins, which may be a ready hole in the layer, so the real chance may be orders of magnitude lower.", "collisions_per_site_and_s_at_10_Pa": [4000.0, 3600.0, 3300.0], "log10_chance_per_collision_if_the_way_in_is_free": {"rev-vdW-DF2": [-9.8, -8.7, -7.9], "r²SCAN+rVV10": [-12.2, -10.7, -9.6], "optB88-vdW": [-4.8, -4.6, -4.4], "RPBE": [-29.9, -25.4, -22.1], "range": [25.1, 20.8, 17.7], "range_without_RPBE": [7.4, 6.1, 5.2]}}}, "in_rev-vdW-DF2": {"apart": {"CoH(PF3)4*": "it lies clear of the slab"}, "along_the_path": {"before": {"eV_against_the_top_on_the_structures_mesh": -1.34, "parting_Co1–P3_Å": 2.06, "bonded": "it lies clear of the slab"}, "top": {"eV_against_the_top_on_the_structures_mesh": 0.0, "parting_Co1–P3_Å": 3.19, "bonded": "H to 1 Si"}, "after": {"eV_against_the_top_on_the_structures_mesh": -1.55, "parting_Co1–P3_Å": 6.27, "bonded": "Co to 1 Si; H to 1 Co"}}, "at_the_top": {"bonds_to_the_slab_Å": {"H18–Si(s)": [1.79]}, "own_bonds_Å": {"F2–P3": 1.62, "P3–F4": 1.6, "P3–F5": 1.6, "Co1–P7": 2.09, "F6–P7": 1.59, "P7–F8": 1.59, "P7–F9": 1.58, "Co1–P11": 2.03, "F10–P11": 1.6, "P11–F12": 1.61, "P11–F13": 1.59, "Co1–P15": 2.04, "F14–P15": 1.61, "P15–F16": 1.59, "P15–F17": 1.6, "Co1–H18": 1.63}, "bader_charge_e": -0.84, "bader_charges_e": {"Co1": 0.08, "F2": -0.81, "P3": 2.24, "F4": -0.8, "F5": -0.8, "F6": -0.79, "P7": 2.31, "F8": -0.79, "F9": -0.79, "F10": -0.82, "P11": 2.25, "F12": -0.81, "F13": -0.8, "F14": -0.81, "P15": 2.25, "F16": -0.8, "F17": -0.82}, "work_function_eV": {"the_layer_alone": 3.52, "with_it": 4.83}, "wavenumbers_cm-1": "33i 20 26 28 31 36 41 46 50 52 56 59 68 86 92 107 108 120 163 182 190 208 214 214 292 306 312 328 334 342 348 355 366 368 381 446 489 491 500 555 590 689 736 744 747 747 763 765 778 783 817 818 844 1307", "to_the_nearest_spectators_Å": ["F14–H(l) 2.42", "F4–H(l) 2.44", "F12–H(l) 2.48"], "structure_Å": "Co1 0.00 0.00 3.42; F2 -4.63 1.00 2.57; P3 -3.08 0.65 2.89; F4 -3.43 -0.72 3.64; F5 -3.05 1.64 4.15; F6 -0.99 1.68 5.98; P7 -0.70 0.24 5.38; F8 -1.96 -0.50 6.00; F9 0.34 -0.21 6.48; F10 2.77 1.41 2.77; P11 1.37 1.50 3.54; F12 1.08 3.04 3.17; F13 2.00 1.81 4.97; F14 -0.25 -3.22 3.61; P15 0.69 -1.91 3.60; F16 1.49 -2.30 4.92; F17 1.77 -2.50 2.58; H18 0.37 -0.12 1.84; Si(s) 0.17 -0.20 0.06; H(l) 0.12 -5.47 2.81; H(l) -5.74 -1.22 3.06; H(l) 2.23 5.24 3.01"}}, "notes": ["In RPBE the reactant lies above the free molecule at this structure, so barriers and rates from that state mean little there."], "run_times": ["a search for a fragment's layers with the learned potential PET-MAD (234 atoms): 5,157 s on 16 vCPUs (AMD EPYC).", "anneals by molecular dynamics, and relaxations with a learned potential, and not DFT (180 atoms): 103 s on one shared H100.", "relaxations with a learned potential, and not DFT (180 atoms): 1 s on one shared H100.", "rev-vdW-DF2 relaxation of a slab in our DFT code, 4 runs (180 atoms): 101 to 228 s each on 16 vCPUs (AMD EPYC, Intel Xeon).", "rev-vdW-DF2 single point on a slab in our DFT code, with a search for lower electronic states, 3 runs (180 atoms): 67 to 1,001 s each on 16 vCPUs (AMD EPYC).", "a search for a fragment's poses with the learned potential PET-MAD (162 atoms): 2,260 s on 16 vCPUs (Intel Xeon).", "a search for a step's saddles with the learned potential PET-MAD, 2 runs (162 to 198 atoms): 4,463 to 6,145 s each on 16 vCPUs (AMD EPYC, Intel Xeon).", "a search for a fragment's poses among spectators with the learned potential PET-MAD (198 atoms): 1,700 s on 16 vCPUs (Intel Xeon).", "rev-vdW-DF2 search for a saddle and its ends in our DFT code, with the learned potential PET-MAD choosing the steps (198 atoms): 4,857 s on 16 vCPUs (Intel Xeon).", "r²SCAN+rVV10 single point on a slab in our DFT code, with a search for lower electronic states, 2 runs (180 to 198 atoms): 572 to 1,462 s each on 16 vCPUs (AMD EPYC, Intel Xeon).", "optB88-vdW single point on a slab in our DFT code, with a search for lower electronic states, 2 runs (180 to 198 atoms): 148 s each on 16 vCPUs (AMD EPYC, Intel Xeon).", "RPBE single point on a slab in our DFT code, with a search for lower electronic states, 2 runs (180 to 198 atoms): 136 to 158 s each on 16 vCPUs (Intel Xeon).", "a run of our DFT code that needed more memory (198 atoms): 440 s on 16 vCPUs (Intel Xeon).", "rev-vdW-DF2 single point on a slab in our DFT code, with a search for lower electronic states (198 atoms): 403 s on 32 vCPUs (AMD EPYC).", "rev-vdW-DF2 force constants of an adsorbate by finite differences in our DFT code, 3 runs (198 atoms): 1,622 to 2,938 s each on 16 vCPUs (Intel Xeon)."]}